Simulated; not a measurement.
{"formula": "CaAg2Te2", "space_group": "P-3m1", "property": "refractive index and optical absorption", "method": {"name": "r²SCAN+rVV10 by independent particles, moved to HSE06's gap, without excitons, local fields, phonons or spin–orbit coupling", "program": "dft", "known_error": "In our tests on 54 crystals with direct gaps over 1.2 eV, it missed the refractive index measured below the gap by 3% on average, while Abbe numbers were about a quarter too high, and absorption near the edge was often only half the measured."}, "notes": ["If p, d or f levels of Te form a band edge, spin–orbit coupling mixes them, which can shrink the spread between polarisations.", "The onsets share the error of HSE06's gap. In our tests on 80 compounds of Cu or Ag, HSE06 missed the measured gap by 0.35 eV on average, and was usually too narrow.", "The remaining notes are on the crystal's structure and ground state.", "r²SCAN+rVV10 puts Cu's and Ag's filled d levels too high, so such a compound's gap is typically 0.6 to 1.1 eV too narrow, and can close.", "With spin–orbit coupling a gap in r²SCAN+rVV10 is usually too narrow, so it needn't be nearer the real one than the gap without."], "caution": "Some of these results are doubtful; see the notes after them.", "values": {"refractive_index_at_long_wavelengths": 2.81, "electronic_permittivity": 7.9, "refractive_index_at_589_nm": 3.24, "refractive_index_at_589_nm_by_polarisation": {"across c": 3.12, "along c": 3.47}, "birefringence_at_long_wavelengths": 0.109, "birefringence_at_589_nm": 0.353, "abbe_number": null, "onset_of_direct_absorption_at_1_per_μm_eV": 1.95, "onset_above_band_gap_eV": 0.13, "onset_of_direct_absorption_at_10_per_μm_eV": 2.93, "direct_absorption_at_589_nm_per_μm": 2.9, "efficiency_of_an_ideal_solar_cell_0.5_μm_thick_by_direct_absorption_percent": 23.0}, "structure": {"cell": {"a": 4.551, "c": 7.538}, "sites": [["Ag", "2d", "1/3", "2/3", 0.392], ["Ca", "1a", 0, 0, 0], ["Te", "2d", "1/3", "2/3", 0.7676]], "relaxed_in": "r²SCAN+rVV10", "starting_structure": "a calculated one from the Alexandria database"}, "ground_state": {"method": "r²SCAN+rVV10", "program": "dft", "energy_above_hull_meV_per_atom": 23, "magnetic_order": "none"}, "notes_on_the_results": {"notes": ["Every transition is moved up by 0.37 eV, which makes the least direct gap 1.83 eV, as in HSE06. That is also its band gap.", "The transition across r²SCAN+rVV10's least direct gap, at Γ, is allowed: its Kane energy 2|p|²/m is 4.28 eV, as a mean over polarisations (6.4 across c and 0.00 along c). That is summed over the 2 transitions within about 0.03 eV of the lowest.", "Some polarisation reaches 1 per μm at 1.89 eV, and at 2.02 eV all of them do, a spread of 0.13 eV. By axis, it is first reached at 1.89 eV across c and 2.02 eV along c.", "Up to 9 eV, the mean ε₂, smoothed, has a peak of 14 at 4.6 eV.", "Light of 589 nm lies above the direct gap, so the index there is the real part of a complex one, which we haven't tested and which can change fast with the wavelength. The mean index rises by 0.1707 from 656 to 486 nm, for an Abbe number of 13.1, which doesn't count, since the crystal absorbs at or near those wavelengths.", "Sunlight (AM1.5G) offers 18.9 mA/cm² above the band gap of 1.83 eV, of which a film 500 nm thick on a mirror, with no reflection at its front, absorbs 16.4. With only the radiative loss of a perfect absorber with that gap, a film's efficiency would be 23.0%.", "Spin–orbit coupling, which is left out, narrows the least direct gap by 0.27 eV, and may move the onsets by as much. The absorption at 589 nm could then be much stronger."]}, "run_times": {"this_property": ["HSE06 single point with band energies (5 atoms, 144 k-points, bands at 1 k-point): 15 s on 16 vCPUs (AMD EPYC).", "r²SCAN+rVV10 single point with independent-particle optics, 2 runs (5 atoms, 144 k-points): 10 s (1 k-point for the optics, 14 empty bands) and 3.3 min (30 empty bands) on 4 vCPUs (AMD EPYC).", "Together these used 18 vCPU-minutes."]}}